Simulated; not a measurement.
{"step": "Pt(acac)* + H* → Pt* + Hacac*", "abbreviations": {"Hacac": "acetylacetone (enol), C5H8O2", "acac": "acetylacetonate, C5H7O2"}, "face": "Pt(111)", "about": "Part of a network of reactions for the thermal atomic layer deposition of Pt on itself. The slab was cut from the crystal at rev-vdW-DF2's lattice (a = 3.954 Å), and is 6.8 Å thick, with its lowest 50% of atoms held. In rev-vdW-DF2's tests of this slab with Cl, CO and an adatom, a finer k-mesh than the energies' moved an energy of adsorption by up to 0.02 eV (1.5%), a wider cell (where the site was the same) by 0.03 eV (1.7%), and more held layers by 0.04 eV (2.7%), where the percentages are of those energies' mean size.", "method": "Plane-wave PAW DFT in our DFT code. rev-vdW-DF2 made the structures and vibrations, from starts that learned potentials proposed, and r²SCAN+rVV10, optB88-vdW and RPBE are single points on those structures. optB88-vdW is close kin to rev-vdW-DF2, so their agreement shows little, and RPBE has no dispersion, so it binds large fragments too weakly. A star marks what is adsorbed. Each fragment is alone in its cell on a clean face, where a film that grows is crowded and rough. Energies are electronic, with no zero-point energy unless they say so. The slab is Pt76, with its lowest 38 atoms held, in a cell of 1.29 nm² by 25 Å, with a dipole correction. Its k-mesh is 2×2 shifted for structures and 3×3 shifted for energies, which are extrapolated from a Gaussian smearing of 0.2 eV. Each energy had a search for lower electronic states. rev-vdW-DF2's also tested for a magnet, and the other methods have spin only where it found one. Wavenumbers are with the slab held still, so by the reduced mass the stretch of a bond to one of its atoms is too low, by up to about half where that atom is much the lighter. Reactants and products are each at their lowest found, and apart, from runs that aren't among those timed here. Atoms count as bonded within 1.22 times the sum of their covalent radii plus 0.1 Å, and hollows of different stacking aren't told apart.", "search": "The learned potential PET-MAD began 32 scans, and refined the lowest, which it also tried at 24 other places. Another learned potential climbed from 32 copies of the lowest tops. DFT tried 2 of the lowest paths, and a lower one may exist. Moves between sites and conformers are taken to be faster than the step. One calculator jumped between all these structures, which is the likely cause of any warning on its trajectory's energy.", "known_errors": ["Against 15 barriers of small molecules on Ru, Rh, Ir and NiAl, derived from measurements (three are those of functionals that match molecular beams, one of them RPBE), the mean absolute error was 0.41 eV (46% of the mean size) in rev-vdW-DF2, 0.50 (55%) in r²SCAN+rVV10, 0.35 (39%) in optB88-vdW and 0.16 (18%) in RPBE. On average rev-vdW-DF2 put the 7 from the gas 0.56 eV (77%) too low, the 5 splittings on the surface 0.29 eV (31%) too low and the 3 recombinations 0.28 eV (22%) too high. In rev-vdW-DF2, 29 differences between them of over 0.2 eV (0.87 on average) were 58% off, and 86% had the right sign. So rev-vdW-DF2 missed our pass mark (0.2 eV and 25%, with differences under 50% off and 85% right in sign). RPBE met it. Trends between faces are barely tested. No measured case had a halogen, a precursor or a large ligand, or was on Mo or a silicide.", "In all 26 whole reactions that were checked against tabulated enthalpies (of metal halides, carbonyls and RuO₄), all four methods put the way from the gaseous precursor to the film too far uphill, by a mean 1.6 to 1.9 eV a molecule (47% to 57% of the mean size). Their spread doesn't show this error, and how it's shared among the steps is unknown.", "A random 162 steps were searched again on PET-MAD alone, about three times as hard and from another seed. In rev-vdW-DF2 its top was over 0.1 eV lower (about 14% of a typical barrier) in 24, and that much higher in 11. Only 10 of the lower ones were converged saddles that lead to the products, and those were at most 0.5 eV lower.", "As a test of the program alone, VASP made r²SCAN+rVV10 single points on the same structures for 1099 steps of smaller fragments without spin. Its barriers differed from our DFT code's by a mean 0.004 eV (0.6% of their mean size), and by at most 0.03."], "outcome": "The top is a saddle that was converged on DFT's forces, with a negative curvature along its mode. DFT relaxations from its two sides gave the structures before and after it. Those could stop at 0.05 eV/Å, so either may be a shelf and no true minimum. It's the highest point of a path of several stages, not all of which DFT followed.", "top_above_the_reactants_eV": {"rev-vdW-DF2": 0.62, "r²SCAN+rVV10": 0.61, "optB88-vdW": 0.64, "RPBE": 1.48, "range": "0.87 eV, 104% of their mean size (0.03 eV without RPBE)"}, "reaction_energy_eV": {"rev-vdW-DF2": 0.28, "r²SCAN+rVV10": 0.17, "optB88-vdW": 0.36, "RPBE": 1.12, "range": "0.95 eV, 197% of their mean size (0.19 eV without RPBE)", "signs": "agree"}, "rates": {"about": "By transition-state theory, at kT/h over the highest in free energy of the top and the two sides, with no tunnelling, diffusion or count of equivalent paths. Where two fragments meet, a constant is per site, and is to be multiplied by both coverages. The adsorbate's atoms vibrate harmonically on a rigid slab, with imaginary modes and those under 50 cm⁻¹ raised to that, which understates the entropy of what is loosely bound.", "°C": [200, 300, 400], "forward": {"rev-vdW-DF2_zero_point_change_to_the_top_eV": -0.04, "rev-vdW-DF2_prefactor_over_the_top_at_300_°C_per_s": "1.2e+11", "log10_rate_constant_per_s": {"rev-vdW-DF2": [4.8, 5.9, 6.7], "r²SCAN+rVV10": [5.0, 6.1, 6.8], "optB88-vdW": [4.7, 5.8, 6.6], "RPBE": [-4.3, -1.6, 0.3], "range": [9.3, 7.7, 6.5], "range_without_RPBE": [0.3, 0.3, 0.2]}}, "backward": {"rev-vdW-DF2_zero_point_change_to_the_top_eV": -0.16, "rev-vdW-DF2_prefactor_over_the_top_at_300_°C_per_s": "4.0e+12", "log10_rate_constant_per_s": {"rev-vdW-DF2": [10.6, 11.0, 11.3], "r²SCAN+rVV10": [9.6, 10.2, 10.6], "optB88-vdW": [11.3, 11.6, 11.8], "RPBE": [10.4, 10.8, 11.2], "range": [1.7, 1.4, 1.2], "range_without_RPBE": [1.7, 1.4, 1.2]}}}, "in_rev-vdW-DF2": {"apart": {"Pt(acac)*": "Pt to 3 Pt", "H*": "H to 3 Pt", "Pt*": "Pt to 3 Pt", "Hacac*": "C to 1 Pt (×2); O to 1 Pt"}, "along_the_path": {"before": {"eV_against_the_top_on_the_structures_mesh": -0.52, "parting_Pt1–O7_Å": 2.12, "forming_O15–H16_Å": 2.64, "bonded": "Pt to 3 Pt; C to 1 Pt; H to 1 Pt"}, "top": {"eV_against_the_top_on_the_structures_mesh": 0.0, "parting_Pt1–O7_Å": 2.1, "forming_O15–H16_Å": 1.44, "bonded": "Pt to 3 Pt; C to 1 Pt (×2); H to 1 Pt"}, "after": {"eV_against_the_top_on_the_structures_mesh": -0.55, "parting_Pt1–O7_Å": 2.09, "forming_O15–H16_Å": 0.98, "bonded": "Pt to 3 Pt; C to 1 Pt (×2)"}}, "at_the_top": {"bonds_to_the_slab_Å": {"Pt1–Pt(s)": [2.5, 2.62, 2.62], "C8–Pt(s)": [2.18], "C10–Pt(s)": [2.23], "H16–Pt(s)": [1.67]}, "own_bonds_Å": {"C2–C6": 1.5, "Pt1–O7": 2.1, "C6–O7": 1.26, "C6–C8": 1.47, "C8–C10": 1.52, "C10–C11": 1.53, "Pt1–O15": 2.22, "C10–O15": 1.37}, "bader_charge_e": 0.28, "bader_charges_e": {"Pt1": 0.4, "C2": 0.01, "C6": 0.81, "O7": -1.04, "C8": -0.07, "C10": 0.53, "C11": 0.03, "O15": -0.94}, "work_function_eV": {"clean": 5.95, "with_it": 5.03}, "d_band_centre_of_the_bonded_atoms_when_clean_eV": -2.18, "largest_move_of_a_slab_atom_Å": 0.28, "wavenumbers_cm-1": "752i 72 75 84 107 133 147 158 181 199 229 253 266 284 381 404 453 498 543 610 647 776 829 865 942 951 982 987 1000 1055 1137 1160 1230 1333 1337 1343 1396 1409 1420 1424 1475 2912 2936 2994 2997 3011 3032 3053", "structure_Å": "Pt1 0.00 0.00 1.92; C2 -3.98 0.73 3.52; H3 -3.92 1.05 4.57; H4 -4.23 -0.34 3.50; H5 -4.77 1.31 3.02; C6 -2.65 0.97 2.87; O7 -1.80 0.04 2.98; C8 -2.41 2.28 2.25; H9 -3.16 3.01 2.60; C10 -1.04 2.92 2.29; C11 -0.97 4.19 3.13; H12 -1.06 3.91 4.19; H13 -1.77 4.90 2.86; H14 0.01 4.68 2.99; O15 0.04 2.11 2.58; H16 1.07 2.50 1.65; Pt(s) -0.32 -1.90 0.13; Pt(s) -0.70 1.01 -0.26; Pt(s) 1.91 -0.16 0.13; Pt(s) -3.17 2.05 0.22; Pt(s) -0.95 3.70 0.21; Pt(s) 1.64 2.63 0.09"}}, "run_times": ["a search for a fragment's poses with the learned potential PET-MAD (91 atoms): 1,266 s on 16 vCPUs (Intel Xeon).", "a search for a step's saddles with the learned potential PET-MAD (92 atoms): 5,916 s on 16 vCPUs (Intel Xeon).", "rev-vdW-DF2 search for a saddle and its ends in our DFT code, with the learned potential PET-MAD choosing the steps (92 atoms): 2,232 s on 16 vCPUs (Intel Xeon).", "rev-vdW-DF2 relaxation of a slab in our DFT code (76 atoms): 85 s on 16 vCPUs (Intel Xeon).", "rev-vdW-DF2 single point on a slab in our DFT code, with a search for lower electronic states, 3 runs (76 to 92 atoms): 26 to 484 s each on 16 vCPUs (AMD EPYC).", "r²SCAN+rVV10 single point on a slab in our DFT code, with a search for lower electronic states, 2 runs (76 to 92 atoms): 201 to 349 s each on 16 vCPUs (AMD EPYC).", "optB88-vdW single point on a slab in our DFT code, with a search for lower electronic states, 2 runs (76 to 92 atoms): 106 to 185 s each on 16 vCPUs (AMD EPYC, Intel Xeon).", "RPBE single point on a slab in our DFT code, with a search for lower electronic states, 2 runs (76 to 92 atoms): 88 to 108 s each on 16 vCPUs (Intel Xeon).", "searches for saddles and their ends with a learned potential, and not DFT (92 atoms): 23 s on one shared H100.", "rev-vdW-DF2 force constants of an adsorbate by finite differences in our DFT code, 3 runs (92 atoms): 990 to 1,598 s each on 16 vCPUs (Intel Xeon)."]}